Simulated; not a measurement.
{"material": "amorphous N₃₁H₂₆Si₂₃C₂₀ at 2.621 g/cm³", "family": "covalent amorphous films", "design": {"base": "C", "second": "H", "second_percent": 26, "third": "N", "third_percent": 31, "fourth": "Si", "fourth_percent": 23, "packing": 94}, "nominal_atomic_percent": {"C": 20.0, "H": 26.0, "N": 31.0, "Si": 23.0}, "method": "One cell of this glass, which learned potentials quenched from the melt and DFT then relaxed. One cell's values scatter about the glass's. Springs hindered gas molecules from forming while it was hot, and where there is Si they also hinder any O from bonding to C or H. The density is an input. So fast a quench leaves far more dangling bonds than a real film has, and the composition may really crystallise or unmix. VASP then calculated the cells in r²SCAN+rVV10 at one k-point, without spin. A cell counts as relaxed if no force is over 0.15 eV/Å. A learned potential proposes how the ions follow a strain or a field, and directions in which it slides are pinned. That can leave one cell's modulus a fifth too high. The moduli are Voigt's averages, an upper bound. Neighbours are counted within 0.4 Å of the sum of their covalent radii but not across four-membered rings, and their means are over the atoms other than hydrogen. The mean bond length averages each kind of bond's median, and leaves out bonds to hydrogen. The formation energy is from the elements' crystals and molecules, whose runs had their own cutoff and k-meshes, with no correction. The electrons' responses are plain r²SCAN's. The spectrum is of independent electrons on a finer mesh, with the empty bands raised by HSE06's shift. The index is at 633 nm, from ε∞ in a finite field, with that spectrum's dispersion. A defect's absorption can pull a cell's index below √ε∞.", "check_against_measurements": {"summary": "Against measurements on deposited films, at their measured densities, this method's mean error, and its root-mean-square error in a change, were: Young's modulus 15% high and 31% (9 cases, and 4 with no value); index 31% high and 76% (10 cases, and 7 with no value); dielectric constant κ 4% low and 23% (13 cases, and 1 with no value). Over amorphous materials of all sorts, they were 1% high and 2% for 50 bond lengths, and 1% high and 13% for 53 coordination numbers. The index did no better than predicting no change. No formation energy or thermal conductivity was compared.", "properties": {"Young's modulus": {"bar": "missed, with an error in a change of 31%, against a bar of 22% and 143% for predicting no change", "least_change_taken_as_resolved": "37%"}, "dielectric constant κ": {"bar": "missed, with an error in a change of 23%, against a bar of 15% and 40% for predicting no change", "least_change_taken_as_resolved": "27%"}, "mean bond length": {"bar": "missed, with an error in a change of 2.7% among films, against a bar of 2% and 22% for predicting no change", "least_change_taken_as_resolved": "4%"}, "mean coordination number": {"bar": "missed, with an error in a change of 13% (15% among films), against a bar of 10% and 69% for predicting no change", "least_change_taken_as_resolved": "17%"}}, "failed": {"refractive index": "an error in a change of 76%, against a bar of 3.5% and 18% for predicting no change"}}, "atoms_in_the_cell": {"C": 25, "H": 32, "N": 38, "Si": 28}, "density_g_per_cm3": 2.621, "youngs_modulus_gpa": 193.066, "mean_coordination": 3.451, "mean_bond_length_angstrom": 1.696, "formation_energy_ev_per_atom": -0.458, "pressure_gpa": 4.9, "static_dielectric_constant": 7.848, "refractive_index": 2.225, "bulk_modulus_gpa": 131.932, "shear_modulus_gpa": 76.851, "electronic_dielectric_constant": 4.52, "hse06_gap_between_levels_at_gamma_ev": 1.611, "failures": [], "structure_from_the_learned_potential": {"cubic_cell_side_angstrom": 10.151, "positions_angstrom": {"C": [[5.683, 2.745, 4.759], [4.342, 6.917, 2.946], [3.069, 0.548, 2.567], [1.378, 8.619, 9.829], [2.077, 3.749, 9.158], [2.454, 3.861, 0.467], [0.547, 6.985, 1.093], [0.237, 0.506, 9.433], [3.65, 5.646, 3.377], [2.595, 2.552, 1.113], [5.484, 4.09, 4.634], [5.17, 3.835, 9.383], [0.634, 9.722, 0.375], [5.422, 3.769, 7.899], [4.335, 0.949, 6.841], [2.577, 5.101, 1.01], [1.559, 7.337, 0.305], [2.443, 5.325, 2.481], [4.086, 0.876, 8.253], [4.539, 4.418, 3.491], [1.716, 9.118, 8.571], [2.681, 6.323, 0.112], [2.839, 2.086, 2.365], [9.632, 6.597, 1.673], [2.572, 8.73, 7.525]], "H": [[1.89, 4.491, 2.912], [0.528, 2.604, 0.724], [5.394, 0.927, 6.602], [9.051, 8.616, 9.517], [3.179, 5.059, 6.234], [4.499, 3.651, 7.333], [1.153, 4.3, 8.972], [6.092, 3.701, 9.928], [5.139, 4.517, 1.452], [9.757, 0.352, 2.66], [3.621, 7.584, 2.458], [1.304, 0.091, 1.066], [3.069, 0.854, 8.627], [3.631, 6.84, 0.302], [2.816, 4.156, 8.472], [6.121, 4.802, 5.118], [0.398, 6.33, 8.273], [6.053, 2.914, 7.641], [9.98, 9.398, 1.031], [4.476, 3.095, 9.749], [5.96, 1.01, 8.814], [4.78, 4.822, 9.632], [1.764, 6.165, 2.617], [2.485, 1.755, 0.38], [1.471, 8.022, 3.408], [5.119, 6.736, 2.212], [4.358, 8.046, 8.33], [1.89, 2.719, 8.868], [3.188, 5.773, 4.356], [3.87, 1.85, 6.417], [2.82, 9.168, 1.05], [2.725, 6.041, 9.212]], "N": [[8.561, 3.903, 8.6], [5.58, 1.08, 1.796], [0.069, 3.572, 4.063], [6.087, 4.994, 7.451], [7.796, 1.783, 0.256], [5.878, 6.988, 5.536], [7.621, 0.557, 5.089], [1.966, 0.509, 5.358], [8.393, 6.231, 6.713], [7.604, 6.603, 9.286], [0.179, 1.06, 3.112], [5.661, 9.305, 3.845], [7.293, 7.258, 1.9], [7.842, 2.553, 3.016], [5.889, 8.893, 0.203], [7.708, 4.554, 1.041], [3.423, 5.969, 6.663], [7.862, 9.936, 2.305], [9.933, 3.149, 1.148], [3.394, 9.955, 1.311], [1.036, 0.19, 8.364], [8.052, 5.283, 3.777], [3.469, 8.372, 5.185], [4.718, 1.905, 4.269], [8.184, 9.12, 9.731], [8.355, 8.037, 4.495], [0.853, 7.215, 5.829], [5.485, 4.31, 2.379], [0.341, 2.264, 6.72], [9.756, 9.659, 6.185], [5.009, 0.848, 9.155], [7.314, 8.745, 7.183], [5.193, 7.454, 8.245], [0.836, 8.786, 3.618], [8.115, 3.296, 5.844], [8.172, 1.225, 7.765], [2.637, 3.397, 5.291], [0.141, 4.696, 6.186]], "Si": [[5.078, 6.313, 6.99], [7.372, 2.203, 4.816], [6.67, 8.138, 8.829], [8.16, 10.105, 6.627], [8.597, 0.693, 9.347], [0.796, 0.648, 6.617], [7.143, 4.237, 2.648], [3.409, 3.008, 3.88], [10.14, 8.455, 5.055], [9.059, 4.462, 4.974], [1.043, 3.389, 5.54], [8.928, 2.769, 7.271], [9.765, 2.614, 2.786], [3.196, 9.752, 6.175], [1.561, 0.204, 3.674], [8.028, 6.189, 0.714], [8.56, 3.38, 0.136], [2.54, 7.407, 6.329], [4.91, 0.066, 0.594], [4.882, 7.859, 4.404], [7.361, 9.515, 3.904], [7.307, 8.789, 1.134], [8.469, 6.805, 3.111], [7.24, 1.353, 1.809], [7.639, 5.351, 8.056], [7.421, 7.457, 6.021], [10.13, 6.186, 6.878], [4.795, 0.565, 3.266]]}}, "structure_relaxed_by_dft": {"cubic_cell_side_angstrom": 10.151, "positions_angstrom": {"C": [[5.652, 2.742, 4.772], [4.345, 6.921, 2.95], [3.065, 0.546, 2.536], [1.357, 8.715, 9.82], [2.076, 3.788, 9.149], [2.43, 3.914, 0.466], [0.522, 6.982, 1.028], [0.287, 0.689, 9.444], [3.628, 5.662, 3.38], [2.594, 2.595, 1.116], [5.465, 4.092, 4.639], [5.126, 3.814, 9.388], [0.657, 9.857, 0.401], [5.383, 3.743, 7.904], [4.375, 0.962, 6.837], [2.549, 5.157, 1.008], [1.519, 7.394, 0.267], [2.422, 5.363, 2.488], [4.134, 0.899, 8.254], [4.515, 4.422, 3.495], [1.732, 9.196, 8.576], [2.664, 6.394, 0.113], [2.803, 2.086, 2.357], [9.636, 6.537, 1.635], [2.591, 8.744, 7.553]], "H": [[1.854, 4.522, 2.9], [0.375, 2.374, 0.65], [5.43, 0.903, 6.577], [9.094, 8.558, 9.584], [3.162, 5.065, 6.218], [4.459, 3.629, 7.332], [1.138, 4.317, 8.958], [6.059, 3.716, 9.932], [5.12, 4.479, 1.459], [9.773, 0.325, 2.648], [3.649, 7.617, 2.459], [1.311, 0.156, 1.15], [3.106, 0.912, 8.614], [3.609, 6.914, 0.334], [2.813, 4.215, 8.468], [6.122, 4.81, 5.093], [0.368, 6.329, 8.315], [6.01, 2.882, 7.644], [9.956, 9.519, 0.998], [4.455, 3.05, 9.759], [6.024, 0.926, 8.779], [4.702, 4.793, 9.629], [1.745, 6.209, 2.634], [2.546, 1.811, 0.353], [1.439, 7.986, 3.342], [5.134, 6.72, 2.228], [4.406, 8.086, 8.266], [1.903, 2.748, 8.867], [3.174, 5.798, 4.365], [3.897, 1.858, 6.411], [2.742, 9.311, 0.875], [2.743, 6.108, 9.213]], "N": [[8.552, 3.876, 8.598], [5.604, 1.056, 1.799], [0.076, 3.547, 4.076], [6.062, 4.962, 7.459], [7.829, 1.714, 0.249], [5.875, 6.972, 5.546], [7.614, 0.553, 5.09], [1.977, 0.526, 5.347], [8.369, 6.201, 6.72], [7.571, 6.544, 9.291], [0.162, 1.03, 3.146], [5.665, 9.296, 3.857], [7.306, 7.225, 1.914], [7.84, 2.527, 3.024], [5.915, 8.881, 0.197], [7.69, 4.487, 1.033], [3.404, 5.965, 6.685], [7.866, 9.909, 2.324], [9.951, 3.078, 1.15], [3.413, 9.948, 1.295], [1.19, 0.314, 8.334], [8.072, 5.257, 3.77], [3.488, 8.372, 5.221], [4.694, 1.9, 4.261], [8.204, 9.043, 9.756], [8.343, 8.034, 4.523], [0.837, 7.207, 5.85], [5.476, 4.324, 2.396], [0.319, 2.267, 6.698], [9.774, 9.676, 6.171], [5.07, 0.824, 9.141], [7.345, 8.727, 7.196], [5.222, 7.451, 8.246], [0.851, 8.763, 3.628], [8.1, 3.295, 5.851], [8.139, 1.208, 7.758], [2.655, 3.436, 5.322], [0.146, 4.714, 6.166]], "Si": [[5.065, 6.297, 7.003], [7.353, 2.202, 4.824], [6.714, 8.113, 8.849], [8.178, 10.095, 6.625], [8.683, 0.637, 9.32], [0.827, 0.659, 6.654], [7.141, 4.213, 2.651], [3.368, 3.008, 3.882], [10.15, 8.455, 5.066], [9.059, 4.447, 4.975], [1.049, 3.387, 5.556], [8.914, 2.73, 7.279], [9.795, 2.594, 2.79], [3.207, 9.771, 6.186], [1.567, 0.186, 3.678], [8.025, 6.132, 0.717], [8.576, 3.32, 0.137], [2.525, 7.417, 6.366], [4.93, 0.046, 0.584], [4.885, 7.853, 4.417], [7.365, 9.5, 3.919], [7.324, 8.75, 1.152], [8.512, 6.788, 3.112], [7.267, 1.322, 1.8], [7.622, 5.306, 8.065], [7.419, 7.447, 6.028], [10.116, 6.176, 6.906], [4.789, 0.553, 3.26]]}}, "run_times": ["melt and quenches on learned NEPs in LAMMPS, and an anneal on PET-MAD-S 1.6, 6 runs (120 to 123 atoms): 3,687 to 3,869 s each on 4 vCPUs (Intel Xeon).", "r²SCAN+rVV10 relaxation in VASP, 6 runs (120 to 123 atoms): 430 to 2,355 s each on 16 vCPUs (AMD EPYC).", "r²SCAN response to a field in VASP, 3 runs (120 to 123 atoms): 1,061 to 2,220 s each on 16 vCPUs (AMD EPYC).", "r²SCAN+rVV10 force constants in VASP, 3 runs (120 to 123 atoms): 495 to 934 s each on 16 vCPUs (AMD EPYC, Intel Xeon).", "r²SCAN+rVV10 elastic constants in VASP, 6 runs (120 to 123 atoms): 434 to 1,761 s each on 16 vCPUs (AMD EPYC, Intel Xeon).", "HSE06 levels in VASP, 4 runs (120 to 123 atoms): 97 to 951 s each on 16 vCPUs (AMD EPYC).", "r²SCAN optical spectrum in VASP, 4 runs (120 to 123 atoms): 166 to 565 s each on 16 vCPUs (AMD EPYC, Intel Xeon).", "r²SCAN response to a field in VASP, with no result: 125 s on 16 vCPUs (AMD EPYC)."]}